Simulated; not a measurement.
{"formula": "CsSc(SeO3)2", "space_group": "Pnma", "property": "refractive index and optical absorption", "method": {"name": "r²SCAN by independent particles, moved to HSE06's gap, without excitons, local fields, phonons or spin–orbit coupling", "program": "dft", "known_error": "In our tests on 54 crystals with direct gaps over 1.2 eV, it missed the refractive index measured below the gap by 3% on average, while Abbe numbers were about a quarter too high, and absorption near the edge was often only half the measured."}, "notes": ["Local fields, which are strong in a molecule or a molecular ion, would lower the index most along its bonds, and can halve the birefringence.", "Coordinates of k are in the reciprocal axes of the conventional cell.", "The remaining notes are on the crystal's structure and ground state.", "The gap in r²SCAN is typically 20 to 30% too narrow, by our tests."], "values": {"refractive_index_at_long_wavelengths": 1.79, "electronic_permittivity": 3.2, "refractive_index_at_589_nm": 1.82, "refractive_index_at_589_nm_by_polarisation": {"along a": 1.84, "along b": 1.87, "along c": 1.74}, "birefringence_at_long_wavelengths": 0.127, "birefringence_at_589_nm": 0.137, "abbe_number": 39, "onset_of_direct_absorption_at_1_per_μm_eV": 5.9, "onset_above_band_gap_eV": 0.05, "onset_of_direct_absorption_at_10_per_μm_eV": 5.99, "direct_absorption_at_589_nm_per_μm": 0, "efficiency_of_an_ideal_solar_cell_0.5_μm_thick_by_direct_absorption_percent": 0.0}, "structure": {"cell": {"a": 17.629, "b": 5.629, "c": 7.015}, "sites": [["Cs", "4c", 0.1064, 0.25, 0.1299], ["Sc", "4c", 0.3705, 0.25, 0.1465], ["Se", "4c", 0.0314, 0.25, 0.6091], ["Se", "4c", 0.2505, 0.25, 0.5844], ["O", "4c", 0.315, 0.25, 0.405], ["O", "4c", 0.4348, 0.25, 0.8848], ["O", "8d", 0.0524, 0.0139, 0.7518], ["O", "8d", 0.1953, 0.0164, 0.5209]], "relaxed_in": "r²SCAN", "starting_structure": "a measured one from the Crystallography Open Database"}, "ground_state": {"method": "r²SCAN", "program": "dft", "energy_above_hull_meV_per_atom": 0, "magnetic_order": "none"}, "notes_on_the_results": {"notes": ["Every transition is moved up by 1.10 eV, which makes the least direct gap 5.89 eV, as in HSE06. The band gap in HSE06 is 5.86 eV, and without phonons nothing is absorbed between the two.", "The transition across r²SCAN's least direct gap, at a point near k = (0, 0.43, 0.38), is weak: its Kane energy 2|p|²/m is 0.04 eV, as a mean over polarisations (0.09 along a, 0.02 along b and 0.00 along c). Several states lie at each end, and the Kane energy is summed over those at one end. The first transition at that point whose mean Kane energy is 1 eV or more lies 0.18 eV higher. But absorption is strong just above that gap, so the transition across the least direct gap doesn't describe the edge.", "Some polarisation reaches 1 per μm at 5.89 eV, and at 5.98 eV all of them do, a spread of 0.08 eV. By axis, it is first reached at 5.89 eV along a, 5.92 eV along b and 5.98 eV along c.", "Up to 13 eV, the mean ε₂, smoothed by 0.1 eV, has peaks of 3.7 at 7.8 eV and 3.2 at 12.2 eV.", "The onsets share the error of HSE06's gap. In our tests on crystals other than halides to which it gave 4 to 6 eV, HSE06 missed 14 measured band gaps by 0.4 eV on average, nearly always too narrow, and 28 edges of absorption by as much, either way."]}, "run_times": {"this_property": ["HSE06 single point with band energies (40 atoms, 12 k-points, bands at 9 k-points): 72 s on 32 vCPUs (AMD EPYC).", "r²SCAN single point with independent-particle optics, 2 runs (40 atoms, 24 k-points): 28 s (1 k-point for the optics, 104 empty bands) and 5.5 min (159 empty bands, k·p interpolation between the k-points) on 16 vCPUs (AMD EPYC).", "Together these used 2.2 vCPU-hours."]}}